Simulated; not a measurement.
{"formula": "CaTh(BO3)2", "space_group": "R-3", "property": "band gap", "method": {"name": "HSE06, without phonons or spin–orbit coupling, but for the values that name the coupling", "program": "dft"}, "notes": ["The change that spin–orbit coupling makes to the gap is from HSE06 made self-consistent with it."], "structure": {"cell": {"a": 5.067, "c": 17.219}, "sites": [["Ca", "3a", 0, 0, 0], ["Th", "3b", 0, 0, 0.5], ["B", "6c", 0, 0, 0.25], ["O", "18f", 0.0012, 0.2726, 0.2488]], "relaxed_in": "r²SCAN", "starting_structure": "a calculated one from the Alexandria database"}, "values": {"band_gap_eV": 6.81, "gap_type": "direct", "valence_top_at": "Γ", "conduction_bottom_at": "Γ", "least_direct_gap_eV": 6.81, "band_gap_with_spin_orbit_eV": 6.76, "least_direct_gap_with_spin_orbit_eV": 6.76}, "ground_state": {"method": "r²SCAN", "program": "dft", "energy_above_hull_meV_per_atom": 54, "band_gap_eV": 5.43, "band_gap_with_spin_orbit_eV": 5.43, "magnetic_order": "none"}, "notes_on_the_results": {"on_the_method": {"known_error": "In our tests on 19 crystals other than halides to which it gave over 6 eV, HSE06 missed the measured gap, mostly an edge of absorption, by 0.65 eV on average, and was usually too narrow."}}, "run_times": {"this_property": ["HSE06 single point with band energies (10 atoms, 50 k-points, bands at 2 k-points): 18 s on 16 vCPUs (Intel Xeon).", "HSE06 single point (10 atoms, 32 k-points): 5 s on 16 vCPUs (Intel Xeon).", "HSE06+SOC single point (10 atoms, 32 k-points): 30 s on 16 vCPUs (Intel Xeon).", "Together these used 14 vCPU-minutes."]}}